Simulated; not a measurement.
{"formula": "Tl2UI4Br2", "space_group": "C2/m", "property": "relaxed structure and formation energy", "method": {"name": "r²SCAN+U (U = 1 eV on uranium)", "program": "dft", "known_error": "On oxides and halides of Ce and uranium in our tests, it missed measured formation enthalpies by 0.04 eV per atom on average."}, "notes": ["The values with spin–orbit coupling rest on a further run, with no atom moved and the spins started along c. All the others leave it out.", "The hull is built from a list of measured and predicted phases of these elements, in the same method. Most of those were relaxed by a learned potential and then loosely by DFT, which in a few left the potential's cell as it was.", "The energies of the metals with a U, and of O₂, F₂ and Cl₂, each have a shift that is fitted to measured formation enthalpies.", "Our list of phases has no other structure of this formula, so none was compared.", "The moments on uranium are the spins alone, without the orbital moment, which opposes the spin and is usually as large or larger. The real moments on uranium, and their order, may be quite different, or they may vanish.", "Uranium has no stable isotope, so this crystal is radioactive.", "The formation energy isn't corrected for spin–orbit coupling.", "In our tests on UO₂, CeO₂ and CeF₃, the gap in r²SCAN+U was about 1 to 3 eV too narrow (against the measured gaps in Chen and Kaltsoyannis, J. Phys. Chem. C 126, 11426, 2022; Lukens et al., Chemical Science, 2023; and Itoh et al., Journal of Luminescence, 2009).", "With spin–orbit coupling a gap in r²SCAN+U is usually too narrow, so it needn't be nearer the real one than the gap without.", "r²SCAN+U can choose the wrong magnetic order, or give one to a crystal that really has none."], "caution": "Some of these results are doubtful; see the notes after them.", "values": {"formation_energy_eV_per_atom": -1.093, "energy_above_hull_meV_per_atom": 20, "band_gap_eV": 1.51, "gap_is_direct": false, "least_direct_gap_eV": 1.57, "density_g_per_cm3": 5.74, "volume_Å3_per_atom": 42.26, "magnetic_order": "ferromagnetic", "kind_of_order_is_decided_in_this_method": false, "net_moment_μB_per_formula_unit": 2.0, "band_gap_with_spin_orbit_eV": 1.35, "dimensions_of_bonding": 3, "is_polar": false, "nearest_neighbours_Å": {"U–Br": 2.74, "U–I": 3.04, "Tl–Br": 3.5}, "neighbours": {"Tl": "1 Br at 3.50 Å and 4 I (2 at 3.52 and 2 at 3.59 Å)", "U": "2 Br at 2.74 Å (180° apart) and 4 I at 3.04 Å [UBr₂I₄ octahedron]", "I": "1 U at 3.04 Å and 2 Tl at 3.52 and 3.59 Å", "Br": "1 U at 2.74 Å and 1 Tl at 3.50 Å"}, "lowest_mixture_of_other_formulas": [{"formula": "Tl2UI6", "space_group": "P2_1/c", "share_of_atoms": 0.667, "formation_energy_eV_per_atom": -0.979, "structure_is_from": "Alexandria"}, {"formula": "Tl2UBr6", "space_group": "P2_1/c", "share_of_atoms": 0.333, "formation_energy_eV_per_atom": -1.382, "structure_is_from": "Alexandria"}], "energy_above_that_mixture_meV_per_atom": 20}, "structure": {"cell": {"a": 13.484, "b": 8.315, "c": 8.302, "beta": 125.2}, "sites": [["Tl", "4i", 0.2346, 0, 0.7128], ["U", "2a", 0, 0, 0], ["I", "8j", 0.0527, 0.2535, 0.3044], ["Br", "4i", 0.2406, 0, 0.1403]], "relaxed_in": "r²SCAN+U (U = 1 eV on uranium)", "before_relaxation": {"source": "a calculated one from the Alexandria database", "space_group": "C2/m", "cell": {"a": 13.707, "b": 8.448, "c": 8.323, "beta": 123.68}, "sites": [["Tl", "4i", 0.2337, 0, 0.6961], ["U", "2a", 0, 0, 0], ["I", "8j", 0.0555, 0.251, 0.302], ["Br", "4i", 0.23, 0, 0.1154]]}}, "notes_on_the_results": {"notes": ["DFT reaches this structure both by itself and after a learned potential has taken the relaxation's first steps. No distortion of lower symmetry was looked for, except any that an order of spins or orbitals brings, so the crystal may be unstable against one.", "Another state ties with parallel spins, which are shown by convention.", "Through its 4 I and 1 Br, Tl shares edges with 2 Tl and 1 U, and corners with 3 U. Through its 4 I and 2 Br, U shares edges with 2 Tl, and corners with 6 Tl.", "The formation energy is relative to hcp Tl, uranium's fitted energy, solid I₂ and solid Br₂.", "The magnetic order is undecided, since the lowest states are too close to rank with confidence. The spins lie 7.9 Å or more apart and hardly couple, so they would be paramagnetic at all but the lowest temperatures.", "The gap depends on the order: in r²SCAN+U and on the same k-points, another state, with opposed spins and no net moment, has a gap that is 0.12 eV wider.", "Occupations of the f shells' natural orbitals, out of 1 for each spin, with U = 1 eV on uranium: U, majority 1.00 × 2, 0.19, 0.16, 0.08, 0.04 × 2 and minority 0.09 × 2, 0.08, 0.04, 0.03, 0.02, 0.00. These 5f orbitals are found without spin–orbit coupling, which would mix them, so the real states are combinations of them.", "The electrons with a U may settle in several states, and this is the lowest that a search found in this cell.", "The band gap is indirect, from a point near k = (0.26, 0, −0.35) to the zone-boundary point k = (1, 0, −0.5). Both edges of the gap belong to the majority spin. The least direct gap within one spin lies at the zone-boundary point k = (1, 0, −0.5). Here k is in the reciprocal axes of the conventional cell."]}, "run_times": {"relaxation_and_ground_state": ["The learned potential PET-OMat, first guess at the structure, which DFT may not use (9 atoms): 8 s on 4 vCPUs (Intel Xeon).", "r²SCAN+U single point, 14 runs: from 18 s (9 atoms, 3×3×3 k-mesh, light settings) to 1.7 min (9 atoms, 24 k-points, spin-polarised) on 4 vCPUs (Intel Xeon), summing to 14 min.", "r²SCAN+U single point, 2 runs (18 atoms, spin-polarised, light settings): 17 s (16 k-points) and 25 s (18 k-points) on 16 vCPUs (AMD EPYC).", "r²SCAN+U search for the lowest filling of the orbitals, 3 runs (9 atoms, 9 k-points, spin-polarised, light settings): 36 to 82 s each on 4 vCPUs (Intel Xeon), summing to 2.6 min.", "r²SCAN+U relaxation, 4 runs (spin-polarised): from 82 s (9 atoms, 128 k-points, 2 steps) to 2.2 min (18 atoms, 64 k-points, 2 steps) on 16 vCPUs, summing to 6.7 min.", "r²SCAN+U relaxation (9 atoms, 16 k-points, spin-polarised, 5 steps): 2.6 min on 4 vCPUs (Intel Xeon).", "r²SCAN+U single point with band energies, 4 runs (9 atoms, 128 k-points, spin-polarised): from 24 s (bands at 36 k-points) to 57 s (bands at 72 k-points) on 16 vCPUs, summing to 2.3 min.", "r²SCAN+U single point with band energies (9 atoms, 16 k-points, bands at 17 k-points, spin-polarised): 63 s on 4 vCPUs (Intel Xeon).", "r²SCAN+U+SOC single point with band energies, 2 runs (9 atoms, 16 k-points): 1.9 min (bands at 17 k-points) and 13 min (with a search for the band edges over many further k-points) on 16 vCPUs (Intel Xeon).", "Together these used 8.0 vCPU-hours."]}}